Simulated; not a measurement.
{"formula": "Ca4NiGa3", "space_group": "Pmm2", "property": "optical response and colour of a metal", "method": {"name": "r²SCAN", "program": "dft", "known_error": "In our tests on 21 metals, its reflectance near 633 nm missed the measured one by 4 percentage points in the median, but by 19 to 28 in copper, TiN and AuAl₂, and in an earlier test by 38 in VN."}, "notes": ["The spectrum is that of independent particles, without local fields or spin–orbit coupling. The free electrons' damping isn't calculated, but taken as 0.1 eV. The transitions between bands are smeared by 0.1 eV, and their lifetimes, which would smooth peaks and dips, are left out.", "A reflectance is a flat surface's at normal incidence, and the colour is that of its mirror reflection in daylight. They and ε are means over polarisations. The film is free-standing and has that mean ε, and the sunlight is AM1.5G. The sphere is far smaller than the wavelength, and a value for a range is a mean over photon energy.", "The lowest plasmon is taken as the first energy at which ε₁ rises through zero with an ε₂ under 2, or under 5 if that zero is sharp. The strongest peak of energy loss can lie far higher. Over 8 eV ε₁ often grazes zero, so the plasmon can be many eV wide, and another zero could have counted. Its energy hasn't been tested against measurement."], "structure": {"cell": {"a": 4.229, "b": 4.269, "c": 11.14}, "sites": [["Ca", "1a", 0, 0, 0], ["Ca", "1b", 0, 0.5, 0.2933], ["Ca", "1c", 0.5, 0, 0.5121], ["Ca", "1d", 0.5, 0.5, 0.7913], ["Ni", "1a", 0, 0, 0.6921], ["Ga", "1b", 0, 0.5, 0.5974], ["Ga", "1c", 0.5, 0, 0.2162], ["Ga", "1d", 0.5, 0.5, 0.0793]], "relaxed_in": "r²SCAN", "starting_structure": "a calculated one from the Alexandria database"}, "values": {"unscreened_plasma_energy_of_free_electrons_eV": 3.38, "least_unscreened_plasma_energy_over_polarisations_eV": 1.65, "polarisation_of_plasmon_and_onset": "along a", "lowest_plasmon_eV": 11.87, "interband_onset_eV": null, "reflectance_percent": {"450 nm": 51, "550 nm": 52, "633 nm": 60, "650 nm": 61}, "permittivity_at_633_nm": {"ε1": -6.3, "ε2": 13}, "interband_ε2": {"0.5 eV": 45, "0.75 eV": 39, "1 eV": 29, "1.25 eV": 20, "1.5 eV": 18, "2 eV": 12, "3 eV": 7.0, "5 eV": 4.6}, "plasmonic_quality_−ε1/ε2_at_633_nm": 0.49, "colour_CIELAB": {"L*": 78, "a*": 5, "b*": 3, "C*": 6}, "sunlight_absorbed_by_an_opaque_piece_percent": 40, "daylight_through_a_10_nm_film_percent": 39, "width_of_hyperbolic_range_eV": 0.0, "absorption_of_a_small_sphere_in_water_um2_per_um3": {"400 to 700 nm": 29, "700 to 1350 nm": 6.5}, "mean_interband_ε2_from_800_to_2500_nm": 29}, "ground_state": {"method": "r²SCAN", "program": "dft", "energy_above_hull_meV_per_atom": 49, "magnetic_order": "none"}, "notes_on_the_results": {"notes": ["The free electrons' plasma energy is 3.38 eV (4.5 along a, 3.4 along b and 1.6 along c). The plasmon is given for light polarised along a, where the crystal conducts best. That polarisation's ε₁ first rises through zero at 4.15 eV, but with an ε₂ of 3.4 that is too damped to count as a plasmon. With such a loss a zero counts only if its width is under a fifth of its energy, and this one's width is 2.95 eV. The lowest zero that is sharp, or has little loss, is the plasmon at 11.87 eV.", "Up to 8 eV, the mean ε₂ of the transitions between bands has a local peak of 4.7 at 5.1 eV. For light polarised along a, the ε₂ of the transitions between bands is already over 1 at 0.3 eV, the lowest energy that is looked at, so no onset is given. A clear window, in which it stays under 1 just above the plasmon, is looked for only where the plasmon lies under 5 eV.", "At 633 nm, depending on the polarisation, it reflects 60% along a, 63% along b and 58% along c, a contrast of 5 points.", "Between 0.5 and 5 eV, a small sphere of it in water absorbs with its most prominent peak at 4.00 eV, where its cross-section for each volume is 86 μm² per μm³ and ε is −2.0 + 3.3i for the polarisation that absorbs most. The sphere's plasmon needs ε₁ near −3.5 and a small ε₂.", "From 4.16 eV to 5.90 eV, ε₁ is negative for one polarisation and positive for another, and that is the widest of several such stretches. But to count as hyperbolic it has to be larger in size than ε₂ in both, and no such range is 0.05 eV wide. Within that stretch it comes nearest at 5.18 eV, where ε is 0.85 + 4.5i along a, −0.84 + 4.6i along b and −0.90 + 4.8i along c."]}, "run_times": {"this_property": ["r²SCAN single point with independent-particle optics (8 atoms, 288 k-points, 144-point k-mesh for the optics, 132 bands, k·p interpolation between the k-points): 2.0 min on 4 vCPUs (AMD EPYC)."]}}